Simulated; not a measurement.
{"formula": "AgCuInGaTe4", "space_group": "I-4", "property": "second-order optical susceptibility", "method": {"name": "r²SCAN perturbation theory to third order, for the electrons at low frequency with the ions held, on the structure from r²SCAN+rVV10", "program": "The DFT code, with our own scripts for the figures over directions", "known_error": "The error of these figures isn't known, since our tests against measurement counted no such run."}, "notes": ["The response has local fields but no excitons, and keeps r²SCAN's own gap, which is about 0.6 eV on its k-mesh, though a mesh can miss the band edges.", "Copper's filled 3d levels lie too high in r²SCAN, which often makes the gap far too narrow, so the electrons' response may be several times too large.", "The values leave out spin–orbit coupling.", "The remaining notes are on the crystal's structure and ground state.", "r²SCAN+rVV10 puts Cu's and Ag's filled d levels too high, so such a compound's gap is typically 0.6 to 1.1 eV too narrow, and can close.", "With spin–orbit coupling a gap in r²SCAN+rVV10 is usually too narrow, so it needn't be nearer the real one than the gap without."], "caution": "Some of these results are doubtful; see the notes after them.", "structure": {"cell": {"a": 6.256, "c": 12.25}, "sites": [["Ag", "2a", 0, 0, 0], ["Cu", "2c", 0, 0.5, 0.25], ["In", "2d", 0, 0.5, 0.75], ["Ga", "2b", 0, 0, 0.5], ["Te", "8g", 0.2241, 0.2581, 0.3744]], "relaxed_in": "r²SCAN+rVV10", "starting_structure": "a calculated one from the Materials Project"}, "values": {"powder_d_pm_per_V": null, "largest_d_with_pump_and_harmonic_polarised_alike_pm_per_V": null}, "ground_state": {"method": "r²SCAN+rVV10", "program": "dft", "energy_above_hull_meV_per_atom": 5, "magnetic_order": "none"}, "notes_on_the_results": {"notes": ["This run failed a check, so its figures are only in these notes, as calculated, and aren't given as values. In r²SCAN+rVV10 the least direct gap is only 0.58 eV, under our limit of 0.7 eV, below which a response of third order depends strongly on the gap, and may not be converged.", "d = χ⁽²⁾/2 in pm/V, with x, y and z along a, b and c: d₁₄ = −206, d₃₁ = +62.4, and symmetry gives the rest.", "Kurtz and Perry's root mean square over orientations, as for a powder, is 182 pm/V. With the pump and its harmonic polarised alike, d reaches 248 pm/V, at θ = 55° from z and φ = −37° from x.", "The electrons' refractive index at low frequency is 3.302 for light polarised across c and 3.288 along it. Miller's ratio, the powder's d over the cube of the mean susceptibility of 9.87, is 0.189 pm/V. The run bounds its own numerical error at 0.05 pm/V in an entry of d."]}, "run_times": {"this_property": ["r²SCAN DFPT Raman tensors and χ⁽²⁾ with their ground state (8 atoms, 4×4×4 k-mesh, 7×7×7 k-mesh for the density and further k-points of its own for the field's response): 38 min on 16 vCPUs (AMD EPYC)."]}}